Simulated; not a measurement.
{"material": "amorphous Zn₃₅In₂₂Si₂₂Sn₂₁ oxide", "family": "amorphous oxide semiconductors", "design": {"base": "Zn", "second": "Si", "second_percent": 22, "third": "Sn", "third_percent": 21, "fourth": "In", "fourth_percent": 22}, "nominal_atomic_percent": {"In": 8.66, "O": 60.63, "Si": 8.66, "Sn": 8.27, "Zn": 13.78}, "method": "One cell of this glass, which learned potentials quenched from the melt and DFT then relaxed. One cell's values scatter about the glass's. Springs kept the hot anions from pairing. So fast a quench leaves more disorder than a real glass has, and the composition may really crystallise or unmix. VASP then calculated the cells in r²SCAN+rVV10 at one k-point, without spin. A cell counts as relaxed if no force is over 0.15 eV/Å. A learned potential proposes how the ions follow a strain or a field, and directions in which it slides are pinned. That can leave one cell's modulus a fifth too high. The moduli are Voigt's averages, an upper bound. Neighbours are counted within 1.32 times the cation's usual distance to its three nearest anions, and their means are over the cations. The mean bond length averages each kind of bond's median. The formation energy is from the elements' crystals and molecules, whose runs had their own cutoff and k-meshes, with no correction. The electrons' responses are plain r²SCAN's. The spectrum is of independent electrons on a finer mesh, with the empty bands raised by HSE06's shift. Tauc's line is fitted where α is 30,000 to 200,000 per cm, and no gap is given where it ends well below the cells' lowest transitions. The index is at 633 nm, from ε∞ in a finite field, with that spectrum's dispersion.", "check_against_measurements": {"summary": "Against measurements on dense films and bulk glasses of oxides and oxynitrides, this method's mean error, and its root-mean-square error in a change, were: density 1% low and 5% (45 cases); Young's modulus 18% low and 21% (29 cases); index 1% high and 3% (34 cases); dielectric constant κ 3% low and 37% (76 cases); Tauc gap 13% low and 23% (31 cases, and 1 with no value). Over amorphous materials of all sorts, they were 1% high and 2% for 50 bond lengths, and 1% high and 13% for 53 coordination numbers. No formation energy or thermal conductivity was compared.", "properties": {"density": {"bar": "met", "least_change_taken_as_resolved": "12%"}, "Young's modulus": {"bar": "missed, with an error in a change of 21% (23% among films), against a bar of 11% and 64% for predicting no change", "least_change_taken_as_resolved": "26%"}, "refractive index": {"bar": "missed, with an error in a change of 4.1% among films, against a bar of 3.5% and 19% for predicting no change", "least_change_taken_as_resolved": "7%"}, "dielectric constant κ": {"bar": "missed, with an error in a change of 37% (45% among films), against a bar of 15% and 90% for predicting no change", "least_change_taken_as_resolved": "57%"}, "mean bond length": {"bar": "missed, with an error in a change of 2.7% among films, against a bar of 2% and 22% for predicting no change", "least_change_taken_as_resolved": "4%"}, "mean coordination number": {"bar": "missed, with an error in a change of 13% (15% among films), against a bar of 10% and 69% for predicting no change", "least_change_taken_as_resolved": "17%"}}}, "atoms_in_the_cell": {"In": 8, "O": 62, "Si": 9, "Sn": 9, "Zn": 14}, "density_g_per_cm3": 5.471, "youngs_modulus_gpa": 97.031, "mean_coordination": 4.925, "mean_bond_length_angstrom": 1.992, "formation_energy_ev_per_atom": -2.009, "bulk_modulus_gpa": 76.016, "shear_modulus_gpa": 37.689, "failures": [], "structure_from_the_learned_potential": {"cubic_cell_side_angstrom": 10.855, "positions_angstrom": {"In": [[3.449, 10.493, 8.109], [8.228, 9.648, 8.952], [4.597, 7.94, 10.799], [4.638, 4.955, 8.933], [7.342, 6.346, 10.318], [8.455, 7.721, 5.579], [3.364, 9.591, 5.007], [10.635, 4.71, 5.252]], "O": [[9.635, 5.615, 9.863], [10.455, 9.722, 8.246], [7.445, 8.648, 7.242], [3.227, 8.786, 1.313], [9.323, 10.644, 10.653], [2.471, 1.424, 7.476], [7.976, 6.718, 3.689], [10.13, 0.802, 2.764], [2.84, 3.403, 10.046], [8.826, 7.866, 9.848], [6.536, 6.24, 6.081], [10.593, 4.665, 3.052], [3.611, 6.015, 7.34], [5.417, 3.415, 2.103], [5.476, 7.247, 2.712], [2.109, 5.859, 2.511], [5.811, 1.92, 4.262], [7.886, 0.349, 5.279], [4.889, 0.256, 6.402], [9.95, 7.114, 1.314], [1.302, 5.002, 8.825], [3.361, 2.603, 5.068], [0.59, 9.389, 1.586], [7.714, 5.128, 1.156], [10.52, 1.068, 5.795], [0.702, 7.517, 10.098], [6.939, 4.323, 4.142], [1.965, 0.189, 4.238], [0.933, 4.654, 0.578], [8.978, 2.614, 0.297], [6.439, 4.371, 9.804], [9.199, 8.951, 2.997], [5.074, 10.333, 0.694], [4.254, 4.932, 4.401], [3.203, 8.797, 9.377], [4.261, 3.598, 7.337], [1.922, 3.203, 2.595], [4.191, 8.75, 6.814], [5.637, 6.89, 9.165], [6.894, 2.768, 6.843], [7.299, 10.475, 2.184], [3.343, 5.894, 10.437], [6.266, 10.163, 9.249], [0.872, 7.609, 7.262], [9.465, 6.007, 6.479], [1.499, 0.18, 9.986], [1.738, 9.929, 6.621], [10.109, 9.08, 5.694], [0.451, 7.56, 3.551], [8.738, 0.846, 8.248], [1.585, 5.781, 5.06], [6.669, 1.43, 0.055], [7.709, 2.42, 2.449], [6.668, 8.005, 0.606], [4.529, 10.216, 3.294], [0.004, 2.552, 8.996], [2.858, 0.609, 1.564], [9.1, 3.473, 5.697], [3.068, 7.757, 4.229], [6.79, 8.913, 4.548], [4.341, 1.002, 9.553], [1.274, 3.538, 6.279]], "Si": [[10.534, 8.324, 2.341], [1.168, 4.556, 2.231], [0.348, 9.112, 6.913], [3.881, 10.207, 1.798], [6.485, 3.029, 3.297], [1.884, 6.83, 3.806], [10.103, 7.09, 10.504], [2.096, 4.877, 10.246], [5.637, 0.347, 10.288]], "Sn": [[8.685, 0.853, 1.394], [5.088, 2.192, 6.191], [1.61, 1.48, 5.688], [7.053, 3.335, 0.54], [3.051, 4.643, 5.988], [7.17, 8.423, 2.553], [8.689, 1.718, 6.48], [5.896, 6.083, 4.171], [10.549, 0.63, 9.275]], "Zn": [[1.115, 0.324, 2.447], [1.739, 3.024, 8.296], [8.957, 5.53, 2.508], [6.369, 0.066, 3.808], [2.732, 7.64, 7.835], [7.601, 4.583, 6.209], [10.738, 6.144, 8.043], [2.783, 1.529, 10.683], [9.651, 10.588, 4.395], [10.165, 3.803, 10.272], [6.505, 10.005, 6.247], [1.676, 9.117, 10.748], [3.707, 3.353, 3.164], [5.669, 7.58, 7.32]]}}, "structure_relaxed_by_dft": {"cubic_cell_side_angstrom": 10.797, "positions_angstrom": {"In": [[3.487, 10.415, 8.074], [8.173, 9.607, 8.909], [4.582, 7.856, 0.041], [4.626, 4.903, 8.895], [7.357, 6.33, 10.215], [8.376, 7.657, 5.549], [3.339, 9.493, 4.991], [10.556, 4.635, 5.197]], "O": [[9.621, 5.597, 9.806], [10.414, 9.693, 8.213], [7.406, 8.56, 7.225], [3.181, 8.767, 1.37], [9.255, 10.592, 10.602], [2.422, 1.355, 7.468], [7.918, 6.715, 3.642], [10.08, 0.862, 2.787], [2.874, 3.436, 10.018], [8.851, 7.839, 9.754], [6.445, 6.215, 6.014], [10.511, 4.675, 3.016], [3.62, 6.004, 7.304], [5.339, 3.36, 2.038], [5.452, 7.181, 2.538], [2.127, 5.787, 2.5], [5.795, 1.949, 4.241], [7.822, 0.303, 5.273], [4.863, 0.267, 6.383], [9.909, 7.11, 1.318], [1.334, 4.997, 8.76], [3.318, 2.529, 5.025], [0.552, 9.428, 1.547], [7.66, 5.103, 1.101], [10.453, 1.024, 5.814], [0.795, 7.455, 10.106], [6.847, 4.386, 4.039], [1.92, 0.128, 4.217], [0.927, 4.64, 0.566], [8.956, 2.59, 0.27], [6.454, 4.314, 9.671], [9.179, 8.924, 3.032], [5.05, 10.262, 0.697], [4.207, 4.849, 4.383], [3.228, 8.76, 9.376], [4.167, 3.549, 7.321], [1.838, 3.133, 2.596], [4.185, 8.704, 6.795], [5.615, 6.835, 9.151], [6.844, 2.795, 6.801], [7.267, 10.438, 2.198], [3.357, 5.91, 10.416], [6.196, 10.112, 9.153], [0.837, 7.525, 7.272], [9.353, 5.9, 6.429], [1.454, 0.241, 10.018], [1.744, 9.814, 6.581], [10.041, 8.98, 5.681], [0.58, 7.617, 3.503], [8.655, 0.861, 8.214], [1.541, 5.763, 5.036], [6.652, 1.402, 0.05], [7.67, 2.45, 2.412], [6.718, 8.023, 0.551], [4.51, 10.178, 3.316], [0.004, 2.57, 8.885], [2.894, 0.687, 1.6], [8.999, 3.388, 5.484], [3.205, 7.598, 4.248], [6.677, 8.817, 4.516], [4.309, 1.022, 9.513], [1.253, 3.505, 6.244]], "Si": [[10.506, 8.326, 2.329], [1.142, 4.515, 2.215], [0.34, 9.033, 6.894], [3.866, 10.183, 1.821], [6.428, 3.053, 3.241], [1.938, 6.78, 3.782], [10.108, 7.073, 10.458], [2.102, 4.905, 10.2], [5.599, 0.34, 10.23]], "Sn": [[8.655, 0.861, 1.406], [5.049, 2.196, 6.148], [1.595, 1.434, 5.669], [7.025, 3.308, 0.49], [3.004, 4.635, 5.967], [7.156, 8.392, 2.514], [8.615, 1.709, 6.436], [5.746, 6.129, 4.122], [10.477, 0.66, 9.23]], "Zn": [[1.118, 0.394, 2.426], [1.786, 3.001, 8.262], [8.851, 5.482, 2.496], [6.338, 0.081, 3.822], [2.685, 7.57, 7.9], [7.547, 4.569, 6.084], [10.623, 6.047, 7.979], [2.771, 1.566, 10.643], [9.62, 10.516, 4.387], [10.138, 3.784, 10.208], [6.433, 9.908, 6.246], [1.684, 9.117, 10.708], [3.656, 3.207, 3.122], [5.603, 7.491, 7.307]]}}, "run_times": ["melt and quench on the learned potential PET-MAD-S 1.6 (with VASP's single points, to correct its pressure), 6 runs (97 to 102 atoms): 1,925 to 4,693 s each on 16 vCPUs (AMD EPYC, Intel Xeon).", "r²SCAN+rVV10 relaxation in VASP, 6 runs (97 to 102 atoms): 765 to 2,905 s each on 16 vCPUs (AMD EPYC, Intel Xeon).", "r²SCAN response to a field in VASP, 4 runs (97 to 102 atoms): 1,933 to 3,784 s each on 16 vCPUs (AMD EPYC, Intel Xeon).", "r²SCAN+rVV10 force constants in VASP, 4 runs (97 to 102 atoms): 1,656 to 3,242 s each on 16 vCPUs (AMD EPYC).", "r²SCAN+rVV10 elastic constants in VASP, 6 runs (97 to 102 atoms): 2,568 to 3,726 s each on 16 vCPUs (AMD EPYC, Intel Xeon).", "HSE06 levels in VASP, 4 runs (97 to 102 atoms): 177 to 396 s each on 16 vCPUs (AMD EPYC, Intel Xeon).", "r²SCAN optical spectrum in VASP, 4 runs (97 to 102 atoms): 1,345 to 1,731 s each on 16 vCPUs (AMD EPYC)."]}